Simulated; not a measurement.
{"formula": "Ti4CO5", "space_group": "C2/m", "property": "surface energy and work function", "of": {"face": "(2 0 1)", "terminations": ["O, with Ti at 0.66 Å and Ti at 1.46 Å beneath it as cut", "O, with O at 0.51 Å, Ti at 0.66 Å and Ti at 1.46 Å beneath it as cut"]}, "method": {"name": "r²SCAN+U (U = 1.4 eV on Ti) on a slab", "program": "dft", "known_error": "In our r²SCAN tests, work functions were 0.2 eV too low on average and up to 0.7 (37 faces of 16 crystals), and five elements' mean surface energies within 21% of measurement; compounds' are untested. No slab in those tests had a U."}, "notes": ["The surface stress is rough: in our test on one face of a metal, it went from 0.8 to 1.9 N/m with the mesh and the thickness.", "The cut isn't flat, but goes round some atoms.", "The cut breaks 13.6 Ti–O (2.05 to 2.09 Å) bonds per nm², for the two new faces together.", "The slab's two sides differ, so its energy and stress are their means, and any pair of numbers is in the order of the terminations.", "With a U, the d or f electrons at a face may have several states, and no other was sought.", "The slab is bare and stoichiometric. A learned potential (PET-OMat) chose its cut and starting positions, from which r²SCAN+U relaxed it, with its middle held. A reconstruction may have been missed, and no other thickness was tried."], "caution": "The crystal's structure or ground state is in some doubt; see the notes after the results.", "structure": {"cell": {"a": 12.669, "b": 2.996, "c": 5.975, "beta": 105.33}, "sites": [["Ti", "4i", 0.17, 0, 0.119], ["Ti", "4i", 0.4956, 0, 0.2541], ["C", "2a", 0, 0, 0], ["O", "2c", 0, 0, 0.5], ["O", "4i", 0.3327, 0, 0.1271], ["O", "4i", 0.3377, 0, 0.6876]], "relaxed_in": "r²SCAN+U (U = 1.4 eV on Ti)", "starting_structure": "a calculated one from the Alexandria database", "slab": {"atoms": 30, "thickness_A": 11.2, "surface_cell": {"a": 3.0, "b": 9.9, "gamma": 81.3}}}, "values": {"mean_surface_energy_J_per_m2": 1.15, "work_function_eV": [3.22, 4.44], "mean_tensile_surface_stress_averaged_over_directions_N_per_m": -0.3, "outer_atoms_move_out_from_slab_middle_A": [{"O": 0.02}, {"O": -0.04}]}, "ground_state": {"method": "r²SCAN+U", "program": "dft", "energy_above_hull_meV_per_atom": 53, "magnetic_order": "none"}, "notes_on_the_results": {"notes": ["The remaining notes are on the crystal's structure and ground state.", "The crystal comes out as a metal with its U, which suits insulators: a U favours moments, and an order of charges or orbitals that would open a gap can be missed."]}, "run_times": {"this_property": ["The learned potential PET-OMat, first guess at the structure, which DFT may not use (10 atoms): 9 s on 4 vCPUs (AMD EPYC).", "The learned potential PET-OMat, screening and relaxations of candidate slabs, 3 runs (at most 112 atoms): from 39 s (1 face) to 3.5 min (16 faces) on 16 vCPUs, summing to 6.2 min.", "r²SCAN+U relaxation in a fixed cell, 4 runs (cell with vacuum): from 32 s (30 atoms, 91 k-points, 6 steps) to 2.3 min (60 atoms, 42 k-points, 11 steps) on 16 vCPUs (AMD EPYC), summing to 5.9 min.", "r²SCAN+U single point, 8 runs: from 30 s (10 atoms, 2,090 k-points) to 1.9 min (60 atoms, 90 k-points, cell with vacuum) on 16 vCPUs, summing to 9.2 min.", "Together these used 5.7 vCPU-hours.", "These runs were for 4 cuts of its faces together."]}}